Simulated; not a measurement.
{"formula": "TmMoO4", "space_group": "C2/c", "property": "orbital make-up of the electronic states", "method": {"name": "r²SCAN+U (U = 2.7 eV on Mo), with Löwdin's projections of the states", "program": "our DFT code", "known_error": "In our tests on eleven compounds of Cr to Ni, VASP's U, which acts on other orbitals than our DFT code's, gave the d states 1 to 9 points more of the valence edge, in one made the lowest empty state another band's, and moved the d states' centre up by up to 0.4 eV and the anion's p down by up to 0.6 in the five where those were compared, while another choice of orbitals often changes a share by 10 to 60% of itself."}, "notes": ["Our DFT code projects the states on free atoms' orbitals, made orthogonal by Löwdin's method, and our own script averages over energy, so counts and shares are approximate.", "A shell's centre is the mean energy of the middle 80% of its filled states, over all its element's atoms, and its marks are the means around their 10% and 90% points. Its count includes its share of the bonds, so a formally empty shell has one too.", "What a shell has below the lowest energy that is counted, as in the 2s bands of N, O and F, is left out, so its count can be short.", "Energies are from the valence-band top, and states are counted down to −12 eV. A shell may have gaps between its marks, so its centre is a mean and needn't be a level. Weight in a distant band can pull a mark far out, and the centre too.", "The U lowers the filled states of the shell that it acts on and raises the empty ones, so these figures depend on its size.", "The shares of the highest filled and the lowest empty state are means over any states that are degenerate with them. Those within 0.3 eV can differ, since a flatter band nearby can outweigh that state.", "The rest of the states lies in shells that aren't named, such as most elements' outer s, or in no orbital, as between the atoms. Most metals' empty p shells aren't projected on, so their neighbours' counts and shares take in part of that weight.", "The d shell of Tm is wide enough to take in part of the neighbours' states, so its weight in the filled states can be too high.", "The remaining notes are on the crystal's structure and ground state.", "Tm is calculated as trivalent, with its 4f electrons held in the core, so their moment and levels are left out. Its PAW file is pslibrary's, regenerated with an added f projector that was set by agreement with VASP.", "Tm's empty 4f level may really lie below the conduction band, and narrow the gap.", "The gap in r²SCAN+U may be too narrow, but a U on Mo or W can also open a gap in a crystal that is really a metal.", "r²SCAN+U can choose the wrong magnetic order, or give one to a crystal that really has none.", "A U can give moments to a compound with one d electron that really has none, as it does the metal SrVO₃, and VO₂, whose ions really pair."], "caution": "The crystal's structure or ground state is in some doubt; see the notes after the results.", "structure": {"cell": {"a": 6.888, "b": 10.837, "c": 5.03, "beta": 131.35}, "sites": [["Tm", "4e", 0, 0.1314, 0.25], ["Mo", "4e", 0, 0.6018, 0.25], ["O", "8f", 0.1503, 0.2921, 0.6424], ["O", "8f", 0.2458, 0.4666, 0.2121]], "relaxed_in": "r²SCAN+U (U = 2.7 eV on Mo)", "starting_structure": "a calculated one from the Alexandria database"}, "values": {"filled_shells": {"Tm 5d": {"electrons_per_atom": 1.1, "centre_eV": -4.66, "lower_mark_eV": -6.4, "upper_mark_eV": -2.4}, "Mo 4d": {"electrons_per_atom": 3.5, "centre_eV": -4.94, "lower_mark_eV": -6.6, "upper_mark_eV": -0.7}, "O 2p": {"electrons_per_atom": 4.9, "centre_eV": -3.96, "lower_mark_eV": -6.2, "upper_mark_eV": -2.2}}, "shares_within_0.3_eV_of_the_valence_band_top_percent": {"Mo 4d": 49, "O 2p": 43, "Tm 5d": 4, "the rest": 4}, "shares_within_0.3_eV_of_the_conduction_band_bottom_percent": {"Mo 4d": 68, "O 2p": 18, "Tm 5d": 10, "the rest": 5}, "shares_of_the_highest_filled_state_percent": {"Mo 4d": 50, "O 2p": 46, "Tm 5d": 1, "the rest": 4}, "shares_of_the_lowest_empty_state_percent": {"Mo 4d": 71, "Tm 5d": 13, "O 2p": 12, "the rest": 4}}, "ground_state": {"method": "r²SCAN+U", "program": "our DFT code", "energy_above_hull_meV_per_atom": 0, "magnetic_order_without_4f_moments": "antiferromagnetic"}, "notes_on_the_results": {"notes": ["The remaining notes are on the crystal's structure and ground state.", "The electrons with a U may settle in several states, and this is the lowest that a search found in this cell.", "A U works against bonds between atoms of Mo or W, and favours moments in their place. In this crystal, atoms of Mo or W have moments, and their polyhedra share edges or faces. Not all such neighbours really bond. But if these do, their moments, their couplings and the gap may be false, and a form with shorter bonds may be more stable. An oxide may also seem much more stable than it is: of 36 with such moments, the U lowered the energy above the hull in 28, and by over 100 meV per atom in 11."]}, "run_times": {"this_property": ["Our DFT code, r²SCAN+U single point with density of states (24 atoms, 90 k-points, 720-point k-mesh for the density of states, spin-polarised): 3.6 min on 16 vCPUs (Intel Xeon)."]}}